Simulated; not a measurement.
{"formula": "Rb3Mn2Br8", "space_group": "R-3m", "property": "magnetic ground state among collinear orders", "method": {"name": "r²SCAN+U+rVV10 (U = 1.7 eV on Mn)", "program": "dft", "known_error": "On oxides and halides with a U in our tests, it told rightly whether a magnet has a net moment or is an antiferromagnet in 158 of 184, missed measured ordered moments by 0.3 μB on average, and gave an order to 10 of 11 that really have none. Its competing phases and elements may have used any of our builds. Put on one zero, their energies agreed within 0.13 meV per atom in nine of ten, but about one magnetic run in fifty ended in another state."}, "notes": ["The moments are spins alone, and a site's is that within a sphere whose radius is about 0.4 of its atom's shortest bond.", "A label such as Br2 counts that element's sites, in the structure's order.", "The polarisation is averaged over about 0.1 eV."], "caution": "Some of these results are doubtful; see the notes after them.", "structure": {"cell": {"a": 7.372, "c": 28.85}, "sites": [["Rb", "3a", 0, 0, 0], ["Rb", "6c", 0, 0, 0.2047], ["Mn", "6c", 0, 0, 0.4033], ["Br", "6c", 0, 0, 0.3186], ["Br", "18h", 0.1579, 0.8421, 0.1041]], "relaxed_in": "r²SCAN+U+rVV10 (U = 1.7 eV on Mn)", "starting_structure": "a calculated one from the Alexandria database"}, "values": {"magnetic_order": "ferromagnetic", "kind_of_order_is_decided_in_this_method": false, "net_moment_μB_per_formula_unit": 9.0, "magnetisation_T": 0.23, "site_moments_μB": {"Mn": 4.24, "Br2": -0.04}, "spin_polarisation_at_fermi_level_percent": 100, "whole_band_gap_of_the_insulating_spin_eV": 4.69, "list_of_orders": [{"order": "spins opposed in all of the Mn–Mn pairs at 5.58 Å and none at 5.87 Å", "energy_meV_per_magnetic_atom": -0.1}, {"order": "spins opposed in none of the Mn–Mn pairs at 5.58 Å and all at 5.87 Å", "energy_meV_per_magnetic_atom": 0.0}, {"order": "parallel spins", "energy_meV_per_magnetic_atom": 0}, {"order": "spins opposed in all of the Mn–Mn pairs at 5.58 Å and all at 5.87 Å", "energy_meV_per_magnetic_atom": 0.4}]}, "ground_state": {"method": "r²SCAN+U+rVV10", "program": "dft", "energy_above_hull_meV_per_atom": 82}, "notes_on_the_results": {"notes": ["By their coarse meshes of k-points, the list's energies can be several meV off.", "The magnetic order is undecided, since the lowest states are too close to rank with confidence. One of them has opposed spins and no net moment, and the values are for another.", "No state is clearly lower than this one, of those found from 11 collinear starts. The list's distances and energies, per Mn, are from rougher runs with fewer k-points, on the structure relaxed from parallel spins. With the full k-points, and relaxed only where that promised a gain, the best other state lies 0.1 meV per Mn lower. That is so slight that parallel spins are shown by convention. The list leaves out further states, from +23 up.", "The electrons with a U may settle in several states, and this is the lowest that a search found in this cell.", "It is a half-metal, with its gap in the minority spin.", "The crystal comes out as a metal with its U, which suits insulators: a U favours moments, and an order of charges or orbitals that would open a gap can be missed."]}}